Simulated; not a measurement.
{"formula": "Ca5P3H", "space_group": "P6_3/mcm", "property": "surface energy and band edges", "of": {"face": "(1 0 -1 1)", "termination": "half a plane of CaP, with Ca at 0.40 Å beneath it as cut"}, "method": {"name": "r²SCAN on a slab", "program": "dft"}, "notes": ["The cut leaves half of one plane on each side, and a face that ends in a whole plane can have very different values.", "The cut breaks 15.0 Ca–P (2.82 to 3.03 Å) and 3.8 Ca–H (2.63 Å) bonds per nm², besides 7.5 Ca–P (3.48 Å) contacts, for the two new faces together.", "The slab is bare and stoichiometric. A learned potential (PET-OMat) chose its cut and starting positions, from which r²SCAN relaxed it."], "caution": "Some of these results are doubtful; see the notes after them.", "values": {"surface_energy_J_per_m2": null, "ionisation_energy_eV": null, "electron_affinity_eV": null}, "structure": {"cell": {"a": 8.245, "c": 6.555}, "sites": [["Ca", "4d", "1/3", "2/3", 0], ["Ca", "6g", 0.2492, 0, 0.25], ["P", "6g", 0.6094, 0, 0.25], ["H", "2b", 0, 0, 0]], "relaxed_in": "r²SCAN", "starting_structure": "a calculated one from the Materials Project", "slab": {"atoms": 108, "thickness_A": 14.5, "surface_cell": {"a": 8.24, "b": 19.39, "gamma": 90.0}}}, "ground_state": {"method": "r²SCAN", "program": "dft", "energy_above_hull_meV_per_atom": 0, "magnetic_order": "none"}, "notes_on_the_results": {"notes": ["More than 3.5 Å below the face, neighbouring atoms move 0.9 Å against each other as the slab relaxes, so it may no longer be a piece of this crystal. So its figures are unreliable, and none is given as a value.", "The remaining notes are on the crystal's structure and ground state.", "At its size, the gap in r²SCAN is typically 20 to 40% too narrow, by our tests, and can be under half the real one."], "on_the_method": {"known_error": "None applies, since it gives no value."}}, "run_times": {"this_property": ["The learned potential PET-OMat, first guess at the structure, which DFT may not use (18 atoms): 8 s on 4 vCPUs (AMD EPYC).", "The learned potential PET-OMat, screening and relaxations of candidate slabs, 3 runs (at most 128 atoms): from 84 s (1 face) to 5.9 min (13 faces) on 16 vCPUs, summing to 9.7 min.", "r²SCAN relaxation in a fixed cell, 6 runs (cell with vacuum): from 41 s (36 atoms, 12 k-points, 4 steps) to 6.4 min (108 atoms, 6 k-points, 11 steps) on 16 vCPUs, summing to 16 min.", "r²SCAN single point, 13 runs: from 13 s (36 atoms, 48 k-points) to 8.3 min (90 atoms, 42 k-points, cell with vacuum) on 16 vCPUs, summing to 27 min.", "r²SCAN single point, 3 runs: from 36 s (36 atoms, 6 k-points, cell with vacuum) to 43 s (18 atoms, 84 k-points) on 4 vCPUs (Intel Xeon), summing to 2.0 min.", "r²SCAN single point with band energies, 2 runs (cell with vacuum): 67 s (54 atoms, 20 k-points, bands at 20 k-points) and 4.7 min (180 atoms, 6 k-points, bands at 14 k-points) on 16 vCPUs (AMD EPYC).", "r²SCAN single point with band energies, 2 runs (18 atoms, bands at 1 k-point): 22 s (4×4×4 k-mesh) and 22 s (80 k-points) on 4 vCPUs (Intel Xeon).", "HSE06 single point with band energies (18 atoms, 4×4×4 k-mesh, bands at 1 k-point): 38 s on 16 vCPUs (Intel Xeon).", "HSE06 single point, 2 runs (cell with vacuum): 56 s (36 atoms, 6 k-points) and 14 min (108 atoms, 4 k-points) on 16 vCPUs (Intel Xeon).", "Together these used 20 vCPU-hours.", "These runs were for 5 cuts of its faces together."]}}